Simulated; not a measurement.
{"formula": "Mg3Ag4Zn", "space_group": "I4/mmm", "property": "plasma frequency and Fermi velocity", "method": {"name": "r²SCAN", "program": "The DFT code and BoltzTraP2 26.3.1", "known_error": "In our tests on 28 metals, its plasma frequencies missed the measured ones by 13% in the median and were mostly too high, most of all in the magnets Fe and FeSn, at 1.7 and 2.6 times the measured."}, "notes": ["BoltzTraP2 interpolated the bands from 851 irreducible k-points. The sums over the Fermi surface are at 300 K, without spin–orbit coupling. The plasma frequency is Drude's, unscreened. All electrons are taken to have one mean free path λ, which isn't calculated. Correlations that make electrons heavier are left out."], "structure": {"cell": {"a": 4.578, "c": 13.193}, "sites": [["Mg", "2a", 0, 0, 0], ["Mg", "4e", 0, 0, 0.253], ["Ag", "8g", 0, 0.5, 0.1202], ["Zn", "2b", 0, 0, 0.5]], "relaxed_in": "r²SCAN", "starting_structure": "a calculated one from the Alexandria database"}, "values": {"plasma_frequency_eV": 8.22, "rms_fermi_velocity_1e5_m_per_s": 13.2, "resistivity_times_mean_free_path_1e-16_ohm_m2": 9.78, "lowest_plasma_frequency_eV": 8.03, "highest_plasma_frequency_eV": 8.32, "resistivity_times_mean_free_path_along_best_axis_1e-16_ohm_m2": 9.53, "resistivity_times_mean_free_path_along_worst_axis_1e-16_ohm_m2": 10.3}, "ground_state": {"method": "r²SCAN", "program": "dft", "energy_above_hull_meV_per_atom": 6, "magnetic_order": "none"}, "notes_on_the_results": {"notes": ["The plasma frequency is 8.32 eV in the ab plane and 8.03 along c, with a root mean square of 8.22. On their own k-mesh, these sums have 0.26 states per eV and atom at the Fermi level.", "The resistivity times λ is 9.53 × 10⁻¹⁶ Ω m² in the ab plane and 10.3 along c, with a harmonic mean of 9.78."]}, "run_times": {"this_property": ["r²SCAN single point with band energies, 2 runs (8 atoms, 288 k-points): 11 s (bands at 60 k-points) and 14 s (bands at 153 k-points) on 4 vCPUs (AMD EPYC).", "r²SCAN single point with band energies, 5 runs (8 atoms, 288 k-points): from 8 s (bands at 320 k-points) to 15 s (bands at 851 k-points) on 16 vCPUs (AMD EPYC), summing to 55 s.", "BoltzTraP2, band interpolation and Boltzmann transport, 4 runs (8 atoms, 5 bands): from 8 s (60 irreducible k-points) to 12 s (851 irreducible k-points) on 4 vCPUs (AMD EPYC), summing to 40 s.", "Together these used 19 vCPU-minutes."]}}